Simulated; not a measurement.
{"formula": "Mg2Co5B4", "space_group": "Fmmm", "property": "magnetic ground state among collinear orders", "method": {"name": "r²SCAN", "program": "dft", "known_error": "On metals of V to Ni other than oxides and halides in our tests, it told rightly whether a magnet has a net moment or is an antiferromagnet in 82 of 96, made strong magnets' net moments 14% too large on average, and gave moments to 13 of 22 that have no magnetic order. Its competing phases and elements may have used any of our builds. Put on one zero, their energies agreed within 0.13 meV per atom in nine of ten, but about one magnetic run in fifty ended in another state."}, "notes": ["The moments are spins alone, and a site's is that within a sphere whose radius is about 0.4 of its atom's shortest bond.", "A label such as Co1 counts that element's sites, in the structure's order.", "Moments that are too large can reverse the polarisation's sign, as they do in iron.", "r²SCAN puts the magnetic metals Cr, Fe and Co too low in energy beside many of their compounds, so one that has been made can seem unstable, most of all where that element is among its competing phases.", "In our tests r²SCAN made most magnetic metals' net moments too large, a few by over half. A weak moment can be several times too large, and even a large one may not be real."], "caution": "Some of these results are doubtful; see the notes after them.", "structure": {"cell": {"a": 4.847, "b": 8.772, "c": 10.521}, "sites": [["Mg", "8i", 0, 0, 0.3609], ["Co", "4a", 0, 0, 0], ["Co", "8e", 0.25, 0.25, 0], ["Co", "8f", 0.25, 0.25, 0.25], ["B", "16m", 0, 0.146, 0.1371]], "relaxed_in": "r²SCAN", "starting_structure": "a calculated one from the Alexandria database"}, "values": {"magnetic_order": "ferromagnetic", "kind_of_order_is_decided_in_this_method": false, "net_moment_μB_per_formula_unit": 0.82, "magnetisation_T": 0.086, "site_moments_μB": {"Co1": -0.19, "Co2": 0.56}, "spin_polarisation_at_fermi_level_percent": -56, "list_of_orders": [{"order": "parallel spins", "energy_meV_per_magnetic_atom": 0}, {"order": "spins opposed in none of the Co2–Co2 pairs at 2.42 Å, all at 4.39 Å and all at 5.26 Å (0.7 μB on only 2/3 of the Co)", "energy_meV_per_magnetic_atom": 1.5}, {"order": "spins opposed in none of the Co2–Co2 pairs at 2.42 Å, none at 4.39 Å and all at 5.26 Å (0.6 μB on only 2/3 of the Co)", "energy_meV_per_magnetic_atom": 1.8}, {"order": "spins opposed in all of the Co2–Co2 pairs at 2.42 Å, none at 4.39 Å and none at 5.26 Å (0.2 μB on only 2/3 of the Co)", "energy_meV_per_magnetic_atom": 52}]}, "ground_state": {"method": "r²SCAN", "program": "dft", "energy_above_hull_meV_per_atom": 33}, "notes_on_the_results": {"notes": ["By their coarse meshes of k-points, the list's energies can be several meV off.", "The polarisation is averaged over about 0.1 eV, and is negative since it favours the minority spin.", "The magnetic order is undecided, since the lowest states are too close to rank with confidence. One of them has opposed spins and no net moment, and the values are for another.", "This is the lowest state found from 12 collinear starts. The list's distances and energies, per magnetic atom, are from rougher runs with fewer k-points, on the structure relaxed from parallel spins. With the two compared states relaxed and with the full k-points, the best other state lies 0.1 meV per magnetic atom higher. The list leaves out further states, from +6.6 up. The atoms that count as magnetic here are 2/5 of the Co."]}}